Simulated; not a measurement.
{"fragment": "SiH2Cl2", "formula": "SiH2Cl2", "face": "CsCl-type RuSi(110)", "about": "Part of a network of reactions for the thermal atomic layer deposition of RuSi on itself. The slab was cut from the crystal at rev-vdW-DF2's lattice (a = 2.931 Å), and is 6.3 Å thick, with its lowest 50% of atoms held and Ru and Si outermost. In rev-vdW-DF2 it had the lowest surface energy of 8 endings of 5 low-index faces that aren't polar, each in its smallest cell, at chemical potentials midway between those of the film's equilibria with its two neighbouring solids. In rev-vdW-DF2's tests of this slab with Cl, CO and an adatom, a finer k-mesh than the energies' moved an energy of adsorption by up to 0.03 eV (1.5%), a wider cell (where the site was the same) by 0.02 eV (1.1%), and more held layers by 0.04 eV (2.2%), where the percentages are of those energies' mean size. The film is taken to be this form of the crystal, though it may grow in another, or be amorphous.", "method": "Plane-wave PAW DFT. rev-vdW-DF2 made the structures and vibrations, from starts that learned potentials proposed, and r²SCAN+rVV10, optB88-vdW and RPBE are single points on those structures. optB88-vdW is close kin to rev-vdW-DF2, so their agreement shows little, and RPBE has no dispersion, so it binds large fragments too weakly. A star marks what is adsorbed. Each fragment is alone in its cell on a clean face, where a film that grows is crowded and rough. Energies are electronic, with no zero-point energy unless they say so. The slab is Ru32Si32, with its lowest 32 atoms held, in a cell of 0.97 nm² by 22.5 Å, with a dipole correction. Its k-mesh is 2×2 shifted for structures and 3×3 for energies, which are extrapolated from a Gaussian smearing of 0.2 eV. Each energy had a search for lower electronic states. rev-vdW-DF2's also tested for a magnet, and the other methods have spin only where it found one. Free molecules and solids were relaxed in rev-vdW-DF2 too, in cells and meshes of their own, and each method has one cutoff for them and the slab. Atoms count as bonded within 1.22 times the sum of their covalent radii plus 0.1 Å, and hollows of different stacking aren't told apart. Wavenumbers are with the slab held still, so by the reduced mass the stretch of a bond to one of its atoms is too low, by up to about half where that atom is much the lighter.", "search": "The learned potential PET-MAD relaxed 112 starts, which were made by bringing the free molecule down onto the face, and as that could put its centre on the slab, 48 more that were docked. It then tried 64 changes to the lowest. Another learned potential relaxed 144 more starts. DFT relaxed 2 of the proposed structures.", "known_errors": ["Against 9 binding energies of H, O and small molecules on Ru, Rh and Ir, derived from measurements, the mean absolute error was 0.33 eV (29% of the mean size) in rev-vdW-DF2, 0.49 (43%) in r²SCAN+rVV10, 0.33 (29%) in optB88-vdW and 0.29 (25%) in RPBE. In rev-vdW-DF2, all of them were too strong. RPBE's error is mostly that of NH₃ and two alkanes, which it binds too weakly or not at all. In rev-vdW-DF2, 7 differences between them of over 0.2 eV (0.61 on average) were 25% off, and 100% had the right sign. So rev-vdW-DF2 missed our pass mark (0.2 eV and 25%, with differences under 50% off and 85% right in sign). Trends between faces are barely tested. No measured case had a halogen, a precursor or a large ligand, or was on Mo or a compound.", "A random 75 early fragments were searched again, about three times as hard and from another seed. In rev-vdW-DF2 that found a state over 0.1 eV lower (3% of a mean formation energy) in 6 of them, by at most 0.8 eV. The larger ones among them had had about 50 to 65 starts on PET-MAD, where later ones have 112."], "first_starts_that_became_something_else_on_PET-MAD": {"SiHCl2* + H*": 55}, "adsorption_energy_eV": {"reaction": "SiH2Cl2(g) → SiH2Cl2*", "rev-vdW-DF2": -1.69, "r²SCAN+rVV10": -1.89, "optB88-vdW": -1.51, "RPBE": -0.79, "range": "1.10 eV, 75% of their mean size (0.38 eV without RPBE)", "signs": "agree"}, "formation_energy_eV": {"reaction": "2 HCl(g) + SiH4(g) → SiH2Cl2* + 2 H2(g)", "rev-vdW-DF2": -3.28, "r²SCAN+rVV10": -3.56, "optB88-vdW": -3.16, "RPBE": -2.21, "range": "1.35 eV, 44% of their mean size (0.40 eV without RPBE)", "signs": "agree"}, "desorption": {"about": "Whole, by detailed balance with an ideal gas, assuming that every collision sticks with no barrier, on 15 sites a nm². It may react sooner. The adsorbate's atoms vibrate harmonically on a rigid slab, with imaginary modes and those under 50 cm⁻¹ raised to that, which understates the entropy of what is loosely bound.", "°C": [200, 300, 400], "rev-vdW-DF2_zero_point_change_on_adsorbing_eV": -0.05, "free_energy_of_adsorption_at_10_Pa_eV": {"rev-vdW-DF2": [-0.46, -0.21, 0.05], "r²SCAN+rVV10": [-0.67, -0.41, -0.16], "optB88-vdW": [-0.29, -0.03, 0.22], "RPBE": [0.44, 0.69, 0.95]}, "log10_rate_constant_per_s": {"rev-vdW-DF2": [-1.0, 2.0, 4.2], "r²SCAN+rVV10": [-3.2, 0.2, 2.6], "optB88-vdW": [0.8, 3.6, 5.5], "RPBE": [8.6, 10.0, 10.9], "range": [11.8, 9.8, 8.3], "range_without_RPBE": [4.0, 3.4, 2.9]}}, "in_rev-vdW-DF2": {"bonded": "Si to 2 Ru; H to 1 Ru (×2)", "bonds_to_the_slab_Å": {"Si2–Ru(s)": [2.41, 2.41], "H3–Ru(s)": [1.68], "H4–Ru(s)": [1.68]}, "own_bonds_Å": {"Cl1–Si2": 2.08, "Si2–H3": 1.82, "Si2–H4": 1.83, "Si2–Cl5": 2.08}, "bader_charge_e": -0.02, "bader_charges_e": {"Cl1": -0.73, "Si2": 2.0, "H3": -0.28, "H4": -0.28, "Cl5": -0.73}, "work_function_eV": {"clean": 5.14, "with_it": 5.31}, "d_band_centre_of_the_bonded_atoms_when_clean_eV": -1.33, "largest_move_of_a_slab_atom_Å": 0.2, "wavenumbers_cm-1": "48 74 74 139 147 243 264 407 408 508 512 729 786 1749 1759", "structure_Å": "Cl1 0.00 0.00 3.25; Si2 -1.33 0.94 1.96; H3 -2.37 -0.54 1.69; H4 -0.29 2.41 1.69; Cl5 -2.66 1.87 3.25; Ru(s) -2.18 -0.26 0.05; Ru(s) -0.49 2.14 0.05"}, "doubts": ["Some of these results are doubtful; see the notes after them."], "notes_on_the_results": {"doubts": ["In DFT 1 of its 2 starts didn't stay whole, and the lowest of those became SiHCl2* + H*, so this minimum may be a high and short-lived one, whose energy is no guide to how strongly the face binds it."]}, "run_times": ["a search for a fragment's poses with the learned potential PET-MAD (69 atoms): 627 s on 16 vCPUs (AMD EPYC).", "relaxations with a learned potential, and not DFT (69 atoms): 20 s on one shared H100.", "rev-vdW-DF2 relaxation of a slab, 3 runs (64 to 69 atoms): 22 to 59 s each on 16 vCPUs (AMD EPYC).", "rev-vdW-DF2 single point on a slab, with a search for lower electronic states, 3 runs (64 to 69 atoms): 13 to 163 s each on 16 vCPUs (AMD EPYC).", "r²SCAN+rVV10 single point on a slab, with a search for lower electronic states, 2 runs (64 to 69 atoms): 57 to 114 s each on 16 vCPUs (AMD EPYC).", "optB88-vdW single point on a slab, with a search for lower electronic states, 2 runs (64 to 69 atoms): 25 to 34 s each on 16 vCPUs (AMD EPYC).", "RPBE single point on a slab, with a search for lower electronic states, 2 runs (64 to 69 atoms): 15 to 32 s each on 16 vCPUs (AMD EPYC).", "rev-vdW-DF2 force constants of an adsorbate by finite differences in the DFT code (69 atoms): 338 s on 16 vCPUs (Intel Xeon)."]}